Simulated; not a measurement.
{"film": "amorphous In–Ga oxide (In:Ga = 1:5)", "defect": "an oxygen vacancy", "method": "Plane-wave PAW DFT in VASP 6.6.1, with the potentials In_d, Ga_d_GW, Zn, O and H, at 450 eV, in a periodic amorphous cell of about 72 metal atoms, made self-consistent at the one k-point (¼, ¼, ¼). Each run begins with a rough one in PBEsol, which in a charged cell gives a BRMIX warning, as it starts from neutral atoms. Every run is a single point at a structure that r²SCAN relaxed in our DFT code, in a cell that a learned potential had quenched. A defect's structure is a minimum from a search about one site. It needn't be the lowest there, nor its charge the stable one. The cell has one defect for about 100 O, and a uniform background cancels any charge. Its O are matched to the perfect film's by the least movement, which also names any vacant site, and a distance from the defect is from the nearest of that site and its H. r²SCAN and LAK are meta-GGAs, and HSE06 is a screened hybrid. A shift is a core electron's binding energy, as XPS sees it, less its element's mean in the perfect cell. An initial-state shift has no hole, and is that of the depth of r²SCAN's 1s level, for the metals too. A shift with the hole comes from the cost in total energy of taking an electron from one atom's O 1s, In 3d, Ga 2p or Zn 2p shell and out of the cell, while the valence electrons relax, without spin, and the atoms and the other core electrons are held. That cost less the 1s level's depth is set against its mean over eight O, or two atoms of that metal, drawn at random from the perfect cell, and the difference is added to the initial-state shift. A defect's cell is aligned with the perfect one on the levels of the half of the atoms that lie furthest from the defect. The atoms described are any hydroxyl's O, the nearest metal to any H on metal and, where electrons are trapped, the nearby metal or pair of metals whose spheres gain most s electrons in r²SCAN. Beside an H, those must also match the metals that hold the electrons in our DFT code. If that leaves no O or no metal, the most changed one is added, which is that within 4 Å whose 1s level the defect moves most, up or down. In, Ga and Zn count as bonded to O within 2.65, 2.35 and 2.5 Å, and to H within 2.45, 2.2 and 2.25, and H to O within 1.3.", "film's_making": "The film is modelled by 8 cubic, periodic and stoichiometric cells of 180 atoms, with no surface and no hydrogen of their own. A learned potential cooled each from a melt, at 10 K/ps from 1,900 to 700 K, at no pressure. r²SCAN relaxed the cells to zero pressure, though a cube keeps a shear stress of about 1 GPa, and aged them: it put a vacancy (neutral, and +2) or a proton at each O, or a hydride beside each metal atom, relaxed, undid that and relaxed again, and kept any form that was over 0.04 eV lower with no O–O or metal–metal bond. A wider search can still find lower ones. A sputtered or ALD film isn't made so, and its structure may differ.", "known_errors": "An initial-state shift can have the wrong sign beside a defect: in our first 450 or so defects, r²SCAN's hole added 0.4 to 1.0 eV at a hydroxyl, and took 0.3 to 1.0 eV from a metal with trapped electrons, 0.2 ± 0.1 from a hydride's metal and 0.1 ± 0.2 from an O beside a vacancy. Beside a charged defect that was alone, with no free carriers, the shifts would be roughly 0.2 eV higher for each positive charge and lower for each negative one, which can be 100% of them, and that isn't added. The few drawn atoms leave the zero of the shifts with a hole unsure by about 0.04 eV, or 8% of a shift of 0.5 eV. In five defects' cells, a cutoff of 600 eV or four k-points moved r²SCAN's shifts by at most 0.01 eV, or 2% of their mean size. Between gases, such shifts were within about 5% of those of PySCF with all electrons, though each metal had only two or three gases. No larger cell was tried, and no second code has repeated a film.", "lab_check": "Against hydroxyls' measured O 1s shifts in eight crystalline hydroxides and oxyhydroxides, r²SCAN's were 14% (0.16 eV) off on average, mostly too small, which passes our bar of 25%. LAK's and HSE06's were 12% off. In amorphous InGaZnO₄, ZnGa₂O₄ and ZnAl₂O₄, seven separations of O 1s from a metal's line, less the same in that metal's own oxide, were 92% (0.23 eV) off in r²SCAN, which misses that bar, though the sources themselves scatter by 0.1 to 0.3 eV. The shifts of metal–metal bonds in GaSe and InSe had the right sign and were 33% too small, but are too few for a test. No shift at a vacancy or a hydride was checked.", "series": "XPS shifts: oxygen vacancies in amorphous In–Ga oxide (In:Ga = 1:5)", "cell": {"name": "cell 6, site 101, from a later search", "atoms_with_no_defect": "In12 Ga60 O108", "side_Å": 13.13, "film's_density_g/cm³": 5.5}, "charge": "+2", "metals_about_the_vacant_site_in_the_perfect_film": "InGa2", "atoms_within_4_Å_of_the_defect_or_described_below,_by_their_numbers_in_this_cell,_xyz_in_Å": "the vacant site: 0.00 0.00 0.00; O 142: -1.79 0.10 -0.87; O 108: 0.87 -0.08 -1.83; Ga 22: -1.78 -0.57 0.99; O 88: -0.31 -1.13 1.99; Ga 24: -0.57 0.94 -2.03; In 5: 1.79 0.24 1.52; O 98: 1.77 -1.60 0.57; O 86: 0.52 1.92 1.67; O 132: -0.30 2.62 -1.27; O 128: 2.78 1.23 -0.06; Ga 39: 0.50 -2.72 1.32; Ga 26: 2.41 0.89 -1.83; O 130: -2.74 0.84 1.61; Ga 34: 0.14 3.27 0.43; O 164: -2.58 -2.08 0.36; Ga 23: 2.81 -1.84 -0.91; O 104: -0.29 -3.55 -0.13; O 175: -1.10 -2.27 -2.64; Ga 57: -2.63 -2.08 -1.51; Ga 41: -3.44 0.81 -1.39; O 141: 1.36 0.15 3.67; Ga 48: 0.15 -3.51 -1.91", "about_this_form": ["The film doesn't go back once this defect is undone, so its changes include a lasting rearrangement."], "atoms": [{"line": "O 1s of atom 142", "is": "the most changed O within 4 Å", "neighbours_(and_how_many_O_each_metal_has)": "Ga at 1.87 Å (4 O), Ga at 1.88 Å (4 O), Ga at 1.97 Å (4 O)", "from_the_defect_Å": 1.99, "in_the_perfect_film": "Ga at 1.81 Å (4 O), Ga at 1.86 Å (4 O), Ga at 2.11 Å (5 O)", "moved_from_there_Å": 1.16, "initial-state_shift_in_r²SCAN_eV": 0.58, "of_which_the_change_from_the_perfect_film_eV": 1.04, "shift_with_the_hole_eV": {"r²SCAN": 0.57, "LAK": 0.57, "HSE06": 0.58}}, {"line": "Ga 2p of atom 24", "is": "the most changed metal within 4 Å", "neighbours": "O at 1.77, 1.87, 1.88 and 2.06 Å; nearest metal Ga at 2.95 Å", "from_the_defect_Å": 2.31, "in_the_perfect_film": "O at 1.81, 1.81, 1.84 and 1.86 Å; nearest metal In at 2.94 Å", "moved_from_there_Å": 0.58, "initial-state_shift_in_r²SCAN_eV": 0.18, "of_which_the_change_from_the_perfect_film_eV": 0.68, "shift_with_the_hole_eV": {"r²SCAN": 0.06, "LAK": 0.12, "HSE06": 0.08}}], "other_atoms_within_4_Å": {"columns": "the atom (and its neighbours), its distance from the defect in Å, its initial-state shift in r²SCAN, and the change in that from the perfect film, in eV", "rows": ["O 108 (Ga2, was InGa2) 2.03 -1.01 -0.63", "Ga 22 (4 O) 2.12 0.27 0.39", "O 88 (InGa3) 2.31 0.55 0.21", "In 5 (6 O) 2.36 0.31 0.13", "O 98 (InGa2) 2.45 0.04 0.22", "O 86 (In2Ga) 2.59 0.08 0.37", "O 132 (InGa2) 2.92 0.12 0.44", "O 128 (InGa2) 3.05 -0.05 -0.13", "Ga 39 (4 O, was 5 O) 3.06 0.17 -0.07", "Ga 26 (4 O) 3.15 -0.43 -0.14", "O 130 (InGa2) 3.29 -0.05 -0.12", "Ga 34 (4 O) 3.30 -0.25 0.19", "O 164 (Ga3, was InGa2) 3.33 -0.26 0.10", "Ga 23 (4 O, was 5 O) 3.48 0.29 -0.19", "O 104 (Ga3) 3.56 0.16 -0.28", "O 175 (Ga3) 3.65 0.67 0.04", "Ga 57 (4 O, was 5 O) 3.68 0.37 0.21", "Ga 41 (4 O) 3.80 0.38 0.60", "O 141 (In2Ga2) 3.91 0.94 0.05", "Ga 48 (4 O) 4.00 0.07 -0.09"]}, "initial-state_shifts_in_r²SCAN_of_the_cell's_107_O": {"mean_change_from_the_perfect_film_of_the_12_within_4_Å_eV": 0.11, "greatest_eV": {"here": 0.94, "at_the_same_sites_in_the_perfect_film": 0.89}, "number_over_+0.8_eV": {"here": 1, "at_the_same_sites_in_the_perfect_film": 1}}, "rough_addition_to_the_shifts_beside_the_defect_if_it_were_alone,_with_no_background_or_free_carriers,_as_a_point_charge_in_the_film's_calculated_static_permittivity_eV": 0.43, "mean_seconds_for_one_hole_on_16_vCPUs,_with_the_last_two_starting_from_r²SCAN's_orbitals": {"the start in PBEsol": 257, "r²SCAN": 352, "LAK": 366, "HSE06": 2257}, "run_times": ["r²SCAN ground state, with core levels and field gradients, in VASP, 2 runs (179 to 180 atoms): 534 to 748 s each on 16 vCPUs (Intel Xeon).", "single points with a core hole in r²SCAN, then LAK, then HSE06, in VASP, 2 runs (179 atoms): 2,790 to 3,677 s each on 16 vCPUs (AMD EPYC, Intel Xeon).", "LAK ground state, with core levels and field gradients, in VASP (179 atoms): 910 s on 16 vCPUs (Intel Xeon).", "HSE06 ground state, with core levels and field gradients, in VASP (179 atoms): 3,250 s on 16 vCPUs (Intel Xeon)."]}